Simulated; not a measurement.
{"formula": "Cr2WF8", "space_group": "P-1", "property": "band gap", "method": {"name": "HSE06, without phonons or spin–orbit coupling", "program": "dft", "known_error": "In our tests on 44 magnetic insulators of 3d metals, HSE06 missed the measured gap, mostly an edge of absorption, by 0.7 eV on average, and was usually too wide."}, "notes": ["Whether the gap is direct is judged in the zone of the magnetic cell, which is twice as large as the crystal's primitive cell and folds its bands.", "Spin–orbit coupling, which is left out, may change this gap.", "An atomic sphere holds only a third to three quarters of a 4d or 5d ion's spin.", "The remaining notes are on the crystal's structure and ground state.", "The gap in r²SCAN+U may be too narrow, but a U on Mo or W can also open a gap in a crystal that is really a metal.", "The magnetic orders were compared without spin–orbit coupling, which is strong on W, and can change which is lowest.", "r²SCAN+U can choose the wrong magnetic order, or give one to a crystal that really has none."], "caution": "The crystal's structure or ground state is in some doubt; see the notes after the results.", "structure": {"cell": {"a": 4.01, "b": 5.866, "c": 6.536, "alpha": 68.66, "beta": 87.91, "gamma": 88.51}, "sites": [["Cr", "2i", 0.2386, 0.3516, 0.3919], ["W", "1a", 0, 0, 0], ["F", "2i", 0.2319, 0.1049, 0.6984], ["F", "2i", 0.2438, 0.6898, 0.1423], ["F", "2i", 0.2618, 0.6368, 0.6028], ["F", "2i", 0.2535, 0.1806, 0.1366]], "relaxed_in": "r²SCAN+U (U = 1 eV on Cr and 3 eV on W)", "starting_structure": "a calculated one from the Alexandria database"}, "values": {"band_gap_eV": 2.27, "gap_type": "indirect, but nearly direct", "least_direct_gap_eV": 2.28, "band_gap_with_spin_orbit_eV": null, "sizes_of_the_largest_moments_within_atomic_spheres_μB": {"Cr": 3.15, "W": 0.89}}, "ground_state": {"method": "r²SCAN+U", "program": "dft", "energy_above_hull_meV_per_atom": 191, "band_gap_eV": 1.33, "band_gap_with_spin_orbit_eV": 1.33, "magnetic_order": "antiferromagnetic"}, "notes_on_the_results": {"notes": ["HSE06 with spin–orbit coupling isn't set up here for magnets. The change that the coupling makes in r²SCAN+U would leave a gap of 2.27 eV, but what it does to this partly filled shell there needn't hold in HSE06.", "The remaining notes are on the crystal's structure and ground state.", "The lowest calculated mixture of competing phases rests on the fitted energy of W, with which that metal's compounds are usually off by 0.1 eV for each of its atoms, and seldom by over 0.3. Alloys and other metal-rich compounds of W are left out in r²SCAN+U, and one of them might lower the mixture."]}, "run_times": {"this_property": ["HSE06 single point with band energies (22 atoms, 24 k-points, bands at 7 k-points, spin-polarised): 49 s on 16 vCPUs (AMD EPYC)."]}}